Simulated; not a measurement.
{"formula": "BaRhV2O8", "space_group": "P-3", "property": "refractive index and optical absorption", "method": {"name": "r²SCAN by independent particles, moved to HSE06's gap, without excitons, local fields, phonons or spin–orbit coupling", "program": "dft", "known_error": "We have no test on magnets, and in our tests on 54 other crystals with direct gaps over 1.2 eV, it missed the refractive index measured below the gap by 3% on average."}, "notes": ["The onsets share the error of HSE06's gap. In our one test on a magnet of a 4d or 5d metal HSE06's gap was about 2 eV wider than the measured one, and in 44 magnetic insulators of 3d metals it missed by 0.7 eV on average.", "The remaining notes are on the crystal's structure and ground state.", "r²SCAN can choose the wrong magnetic order, or give one to a crystal that really has none."], "caution": "Some of these results are doubtful; see the notes after them.", "values": {"refractive_index_at_long_wavelengths": 2.33, "electronic_permittivity": 5.44, "refractive_index_at_589_nm": 2.32, "refractive_index_at_589_nm_by_polarisation": {"across c": 2.22, "along c": 2.52}, "birefringence_at_long_wavelengths": 0.075, "birefringence_at_589_nm": 0.3, "abbe_number": null, "onset_of_direct_absorption_at_1_per_μm_eV": 1.56, "onset_above_band_gap_eV": 0.0, "onset_of_direct_absorption_at_10_per_μm_eV": 1.57, "direct_absorption_at_589_nm_per_μm": 0.25, "efficiency_of_an_ideal_solar_cell_0.5_μm_thick_by_direct_absorption_percent": 22.0}, "structure": {"cell": {"a": 5.223, "c": 7.322}, "sites": [["Ba", "1a", 0, 0, 0], ["Rh", "1b", 0, 0, 0.5], ["V", "2d", "1/3", "2/3", 0.2743], ["O", "2d", "1/3", "2/3", 0.0485], ["O", "6g", 0.0521, 0.3186, 0.3365]], "relaxed_in": "r²SCAN", "starting_structure": "a calculated one from the Alexandria database"}, "ground_state": {"method": "r²SCAN", "program": "dft", "energy_above_hull_meV_per_atom": 66, "magnetic_order": "antiferromagnetic", "kind_of_order_is_decided_in_this_method": false}, "notes_on_the_results": {"notes": ["Every transition is moved up by 1.30 eV, which makes the least direct gap 1.56 eV, as in HSE06. That is also its band gap.", "The transition across r²SCAN's least direct gap is forbidden or nearly so: its Kane energy 2|p|²/m is under 0.01 eV. No transition at that point up to 3.0 eV higher has a mean Kane energy of 1 eV. But absorption is strong just above that gap, so the transition across the least direct gap doesn't describe the edge.", "Some polarisation reaches 1 per μm at 1.56 eV, and at 1.81 eV all of them do, a spread of 0.25 eV. By axis, it is first reached at 1.56 eV across c and 1.81 eV along c.", "Up to 9 eV, the mean ε₂, smoothed by 0.1 eV, has 7 peaks, of which the lowest in energy and the most prominent are 3.0 at 1.6 eV, 4.3 at 3.1 eV, 6.3 at 6.4 eV and 6.2 at 7.6 eV.", "Light of 589 nm lies above the direct gap, so the index there is the real part of a complex one, which we haven't tested and which can change fast with the wavelength. The mean index rises by 0.2740 from 656 to 486 nm, for an Abbe number of 4.8, which doesn't count, since the crystal absorbs at or near those wavelengths.", "Sunlight (AM1.5G) offers 26.9 mA/cm² above the band gap of 1.56 eV, of which a film 500 nm thick on a mirror, with no reflection at its front, absorbs 19.1. With only the radiative loss of a perfect absorber with that gap, a film's efficiency would be 22.0%. That is as uncertain as the absorption near the edge.", "The shift exceeds the gap that it corrects, so the strength of the absorption near the edge is uncertain. Where that absorption is strong, the index is uncertain too, even at long wavelengths. In a magnet one shift for all transitions is crude, and those within an ion's own shell, which colour many such crystals, are missing.", "HSE06 can hold up moments and open a false gap in a compound of a 4d or 5d metal that is really a metal, as many ruthenates and molybdates are.", "The remaining notes are on the crystal's structure and ground state.", "The magnetic order is undecided, since the lowest states are too close to rank with confidence.", "The gap depends on the order: in r²SCAN and on the same k-points, another state, with a net moment of 1.0 μB per formula unit, has a gap that is 0.07 eV narrower.", "Without a U, the gap in r²SCAN of a compound with moments on an open d shell can be several times too narrow.", "The ground state leaves out spin–orbit coupling, which is strong on Rh, and can change or remove the moments, and with them the order and any gap."]}, "run_times": {"this_property": ["HSE06 single point (24 atoms, 32 k-points, spin-polarised): 43 s on 16 vCPUs (AMD EPYC).", "r²SCAN single point with independent-particle optics (24 atoms, 147 k-points, 215 bands, k·p interpolation between the k-points, spin-polarised): 76 s on 16 vCPUs (AMD EPYC).", "r²SCAN single point with independent-particle optics (24 atoms, 147 k-points, 1 k-point for the optics, 68 empty bands, spin-polarised): 33 s on 16 vCPUs (AMD EPYC).", "Together these used 41 vCPU-minutes."]}}